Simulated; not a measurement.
{"formula": "NaZnUN3", "space_group": "P2_1/m", "property": "Bader charges", "method": {"name": "r²SCAN, with Bader's analysis of the density", "program": "our DFT code", "known_error": "In our tests on over 100 crystals, our DFT code's and VASP's mean charges of an element differed by 0.01 e in the median, and by about 0.3 e at most, in perchlorates, where our DFT code's match a calculation with all the electrons."}, "notes": ["Sites are numbered by element in the order of the structure's list, and are given only where an element's atoms differ by 0.05 e or more.", "A Bader charge is not an oxidation state: in a salt it's usually smaller, and in an alloy it also counts how the atoms share the space.", "Our own script averages the atoms' charges, and gives any maximum of the density on a bond between two like atoms of a non-metal or metalloid to those atoms.", "The values leave out spin–orbit coupling.", "The remaining notes are on the crystal's structure and ground state.", "One of its competing phases is an azide, and r²SCAN makes azides too stable beside N₂. So an azide can seem stable though the real one would release energy by giving off N₂.", "In our tests against measurement, r²SCAN bound U₂N₃ too strongly, by 0.12 to 0.15 eV per atom, though it had UN's formation energy right.", "The gap in r²SCAN is typically 20 to 30% too narrow, by our tests.", "With spin–orbit coupling a gap in r²SCAN is usually too narrow, so it needn't be nearer the real one than the gap without."], "values": {"mean_charges_e": {"Na": 0.85, "Zn": 1.06, "U": 2.49, "N": -1.47}, "charges_of_unlike_sites_e": {"N1": -1.52, "N2": -1.41, "N3": -1.47}, "mean_basin_volumes_Å3": {"Na": 8.7, "Zn": 12.4, "U": 15.7, "N": 15.9}}, "structure": {"cell": {"a": 5.914, "b": 3.532, "c": 8.237, "beta": 100.84}, "sites": [["Na", "2e", 0.1178, 0.25, 0.1816], ["Zn", "2e", 0.8199, 0.25, 0.4635], ["U", "2e", 0.3814, 0.25, 0.8198], ["N", "2e", 0.0567, 0.25, 0.6633], ["N", "2e", 0.5256, 0.25, 0.3057], ["N", "2e", 0.6881, 0.25, 0.0203]], "relaxed_in": "r²SCAN", "starting_structure": "a calculated one from the Alexandria database"}, "ground_state": {"method": "r²SCAN", "program": "our DFT code", "energy_above_hull_meV_per_atom": 40, "magnetic_order": "none"}, "run_times": {"this_property": ["Our DFT code, r²SCAN single point with Bader charges (12 atoms, 240 k-points): 53 s on 4 vCPUs (Intel Xeon)."]}}